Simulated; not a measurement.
{"formula": "Ba2Au3Sn4Sb", "space_group": "P-4m2", "property": "Mössbauer parameters", "of": {"nucleus": "119Sn"}, "method": {"name": "r²SCAN", "program": "dft", "known_error": "In our tests its isomer shifts missed 27 measured ones by 0.12 mm/s on average, and its splittings were typically a quarter off, and too large for tin(II)."}, "notes": ["The parameters are for atoms at rest. Velocities are for the γ ray of 23.87 keV. The splitting has the sign of eQVzz, for the excited level's tabulated quadrupole moment Q of −132 mb (Stone, IAEA, INDC(NDS)-0833, 2021). A site's number counts its element's sites in the structure's order.", "The isomer shift is against CaSnO₃ or SnO₂, from the density at the nucleus by a straight line that is fitted to the measured shifts of 27 sites. How well it ranks similar crystals hasn't been tested.", "Spin–orbit coupling is left out, which can move the gradients at and beside Au, Sn and Sb. In our tests it moved some heavy elements' by next to nothing, and Bi's in Bi₂Se₃ by over half.", "The remaining notes are on the crystal's structure and ground state.", "r²SCAN puts grey tin, the reference for Sn, about 0.1 eV per atom too far below white tin, the metal (against the real difference in Mehl et al., arXiv:2010.07168). So a metal's formation energy can be about 0.1 eV too high for each Sn atom, as our fit to measured intermetallics also finds, with a wide scatter. That changes its energy above the hull only where elemental Sn is a competing phase."], "structure": {"cell": {"a": 4.996, "c": 11.101}, "sites": [["Ba", "2g", 0, 0.5, 0.2514], ["Au", "1a", 0, 0, 0], ["Au", "2g", 0, 0.5, 0.6185], ["Sn", "1c", 0.5, 0.5, 0.5], ["Sn", "1d", 0, 0, 0.5], ["Sn", "2g", 0, 0.5, 0.8633], ["Sb", "1b", 0.5, 0.5, 0]], "relaxed_in": "r²SCAN", "starting_structure": "a calculated one from the Alexandria database"}, "values": {"sites": {"Sn1": {"isomer_shift_mm_per_s": 2.18, "quadrupole_splitting_mm_per_s": 0.98, "Vzz_1e21_V_per_m2": -11.8, "asymmetry": 0, "Vzz_axis": "along c"}, "Sn2": {"isomer_shift_mm_per_s": 2.25, "quadrupole_splitting_mm_per_s": 1.17, "Vzz_1e21_V_per_m2": -14.2, "asymmetry": 0, "Vzz_axis": "along c"}, "Sn3": {"isomer_shift_mm_per_s": 2.19, "quadrupole_splitting_mm_per_s": -1.3, "Vzz_1e21_V_per_m2": 15.6, "asymmetry": 0.09, "Vzz_axis": "at right angles to c"}}, "mean_isomer_shift_mm_per_s": 2.2}, "ground_state": {"method": "r²SCAN", "program": "dft", "energy_above_hull_meV_per_atom": 75, "magnetic_order": "none"}, "notes_on_the_results": {"notes": ["By Löwdin's projections, Sn1's valence shell holds 1.55 s and 2.81 p electrons, of which the p orbital along the axis of Vzz holds 1.05 electrons, and the two across it 0.88 each on average; Sn2's valence shell holds 1.57 s and 2.76 p electrons, of which the p orbital along the axis of Vzz holds 1.06 electrons, and the two across it 0.85 each on average; Sn3's valence shell holds 1.52 s and 2.78 p electrons, of which the p orbital along the axis of Vzz holds 0.74 electrons, and the two across it 1.02 each on average. These counts move charge from anions to cations, so they compare only between sites with like neighbours, and to about 0.03 electron. In our tests such counts followed large changes of a gradient, but not always those of about 10%. In a few test crystals an s electron was worth about +3.6 mm/s of shift, and a p electron −0.4."]}, "run_times": {"this_property": ["r²SCAN single point with electric field gradients (10 atoms, 1,440 k-points): 29 s on 16 vCPUs (AMD EPYC).", "r²SCAN single point with electric field gradients (10 atoms, 648 k-points): 79 s on 4 vCPUs (Intel Xeon).", "r²SCAN single point (10 atoms, 294 k-points): 1.7 min on 4 vCPUs (Intel Xeon).", "Together these used 20 vCPU-minutes."]}}